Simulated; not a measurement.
{"formula": "K2Sc2SnS6", "space_group": "C2/m", "property": "Bader charges", "method": {"name": "r²SCAN+rVV10, with Bader's analysis of the density", "program": "our DFT code", "known_error": "In our tests on over 100 crystals, our DFT code's and VASP's mean charges of an element differed by 0.01 e in the median, and by about 0.3 e at most, in perchlorates, where our DFT code's match a calculation with all the electrons."}, "notes": ["A Bader charge is not an oxidation state: in a salt it's usually smaller, and in an alloy it also counts how the atoms share the space.", "Our own script averages the atoms' charges, and gives any maximum of the density on a bond between two like atoms of a non-metal or metalloid to those atoms.", "The values leave out spin–orbit coupling.", "The remaining notes are on the crystal's structure and ground state.", "The gap in r²SCAN+rVV10 is typically 20 to 30% too narrow, by our tests."], "values": {"mean_charges_e": {"K": 0.82, "Sc": 1.89, "Sn": 1.73, "S": -1.19}, "mean_basin_volumes_Å3": {"K": 21.4, "Sc": 10.1, "Sn": 14.4, "S": 31.2}}, "structure": {"cell": {"a": 6.482, "b": 11.248, "c": 7.751, "beta": 106.41}, "sites": [["K", "4g", 0, 0.168, 0], ["Sc", "4h", 0, 0.3326, 0.5], ["Sn", "2c", 0, 0, 0.5], ["S", "4i", 0.2644, 0, 0.3093], ["S", "8j", 0.2308, 0.1649, 0.692]], "relaxed_in": "r²SCAN+rVV10", "starting_structure": "a calculated one from the Alexandria database"}, "ground_state": {"method": "r²SCAN+rVV10", "program": "our DFT code", "energy_above_hull_meV_per_atom": 7, "magnetic_order": "none"}, "notes_on_the_results": {"notes": ["The basins leave out 2% of the cell, where the density is under 0.001 electrons per bohr³."]}, "run_times": {"this_property": ["Our DFT code, r²SCAN+rVV10 single point with Bader charges (11 atoms, 180 k-points): 7 s on 16 vCPUs (AMD EPYC)."]}}